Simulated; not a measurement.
{"formula": "MnSe", "space_group": "P6_3mc", "property": "surface energy and band edges", "of": {"face": "(1 0 -1 1)", "terminations": ["half a plane of Mn, with Mn at 0.52 Å and Se at 1.18 Å beneath it as cut", "half a plane of Mn, with Se at 1.46 Å beneath it as cut"]}, "method": {"name": "r²SCAN on a slab", "program": "dft"}, "notes": ["The cut leaves half of one plane on each side, and a face that ends in a whole plane can have very different values.", "The cut breaks 9.5 Mn–Se (2.53 Å) bonds per nm², for the two new faces together.", "The slab's two sides differ, so its energy and stress are their means, and any pair of numbers is in the order of the terminations.", "The slab is bare and stoichiometric. A learned potential (PET-OMat) chose its cut.", "The remaining notes are on the crystal's structure and ground state.", "r²SCAN can choose the wrong magnetic order, or give one to a crystal that really has none."], "caution": "Some of these results are doubtful; see the notes after them.", "values": {"mean_surface_energy_J_per_m2": null, "ionisation_energy_eV": null, "electron_affinity_eV": null}, "structure": {"cell": {"a": 4.133, "c": 6.767}, "sites": [["Mn", "2b", "1/3", "2/3", 0], ["Se", "2b", "1/3", "2/3", 0.3746]], "relaxed_in": "r²SCAN", "starting_structure": "a measured one from the Crystallography Open Database", "slab": {"atoms": 48, "thickness_A": 19.0, "surface_cell": {"a": 7.94, "b": 8.24, "gamma": 74.7}}}, "ground_state": {"method": "r²SCAN", "program": "dft", "energy_above_hull_meV_per_atom": 0, "magnetic_order": "antiferromagnetic"}, "notes_on_the_results": {"notes": ["As cut, the slab has an electric field inside, from a polar cut or from charge that passes between its sides, and it wasn't relaxed. Another termination of this face needn't have one. Such a field tilts a slab's levels, and makes its energy depend on its thickness. So its figures are unreliable, and none is given as a value.", "The remaining notes are on the crystal's structure and ground state.", "In its magnetic order, a distortion strains the crystal by up to 0.5%, which is averaged out in the structure that is given.", "Without a U, the gap in r²SCAN of a compound with moments on an open d shell can be several times too narrow."], "on_the_method": {"known_error": "None applies, since it gives no value."}}, "run_times": {"this_property": ["The learned potential PET-OMat, first guess at the structure, which DFT may not use (8 atoms): 9 s on 4 vCPUs (AMD EPYC).", "The learned potential PET-OMat, screening and relaxations of candidate slabs, 4 runs (at most 96 atoms): from 36 s (1 face) to 4.9 min (12 faces) on 16 vCPUs, summing to 7.2 min.", "r²SCAN relaxation in a fixed cell, 4 runs (spin-polarised, cell with vacuum): from 26 s (16 atoms, 12 k-points, 5 steps) to 57 s (40 atoms, 9 k-points, 4 steps) on 16 vCPUs (AMD EPYC), summing to 2.9 min.", "r²SCAN single point, 8 runs (spin-polarised): from 8 s (8 atoms, 54 k-points) to 96 s (24 atoms, 15 k-points, cell with vacuum) on 4 vCPUs (AMD EPYC), summing to 4.4 min.", "r²SCAN single point, 10 runs (spin-polarised): from 24 s (24 atoms, 15 k-points, cell with vacuum) to 6.8 min (48 atoms, 49 k-points, cell with vacuum) on 16 vCPUs (AMD EPYC), summing to 22 min.", "r²SCAN single point with band energies, 2 runs (spin-polarised, cell with vacuum): 85 s (24 atoms, 15 k-points, bands at 26 k-points) and 95 s (40 atoms, 9 k-points, bands at 16 k-points) on 16 vCPUs (AMD EPYC).", "r²SCAN single point with band energies (8 atoms, 45 k-points, bands at 1 k-point, spin-polarised): 10 s on 4 vCPUs (AMD EPYC).", "HSE06 single point with band energies (8 atoms, 45 k-points, bands at 4 k-points, spin-polarised): 29 s on 16 vCPUs (AMD EPYC).", "HSE06 single point, 2 runs (spin-polarised, cell with vacuum): 6.3 min (16 atoms, 6 k-points) and 21 min (24 atoms, 4 k-points) on 16 vCPUs (AMD EPYC).", "Together these used 17 vCPU-hours.", "These runs were for 5 cuts of its faces together."]}}